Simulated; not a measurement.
{"formula": "Ca2GaSn2", "space_group": "P4/mbm", "property": "plasma frequency and Fermi velocity", "method": {"name": "r²SCAN", "program": "The DFT code and BoltzTraP2 26.3.1", "known_error": "In our tests on 28 metals, its plasma frequencies missed the measured ones by 13% in the median and were mostly too high, most of all in the magnets Fe and FeSn, at 1.7 and 2.6 times the measured."}, "notes": ["BoltzTraP2 interpolated the bands from 525 irreducible k-points. The sums over the Fermi surface are at 300 K, without spin–orbit coupling. The plasma frequency is Drude's, unscreened. All electrons are taken to have one mean free path λ, which isn't calculated. Correlations that make electrons heavier are left out."], "structure": {"cell": {"a": 7.522, "c": 4.807}, "sites": [["Ca", "4g", 0.1695, 0.6695, 0], ["Ga", "2b", 0, 0, 0.5], ["Sn", "4h", 0.3622, 0.8622, 0.5]], "relaxed_in": "r²SCAN", "starting_structure": "a calculated one from the Alexandria database"}, "values": {"plasma_frequency_eV": 4.31, "rms_fermi_velocity_1e5_m_per_s": 6.82, "resistivity_times_mean_free_path_1e-16_ohm_m2": 19.3, "lowest_plasma_frequency_eV": 3.23, "highest_plasma_frequency_eV": 4.76, "resistivity_times_mean_free_path_along_best_axis_1e-16_ohm_m2": 17.3, "resistivity_times_mean_free_path_along_worst_axis_1e-16_ohm_m2": 25.1}, "ground_state": {"method": "r²SCAN", "program": "dft", "energy_above_hull_meV_per_atom": 138, "magnetic_order": "none"}, "notes_on_the_results": {"notes": ["The plasma frequency is 4.76 eV in the ab plane and 3.23 along c, with a root mean square of 4.31. On their own k-mesh, these sums have 0.42 states per eV and atom at the Fermi level.", "The resistivity times λ is 17.3 × 10⁻¹⁶ Ω m² in the ab plane and 25.1 along c, with a harmonic mean of 19.3."]}, "run_times": {"this_property": ["r²SCAN single point with band energies (10 atoms, 160 k-points, bands at 40 k-points): 22 s on 4 vCPUs (Intel Xeon).", "r²SCAN single point with band energies, 6 runs (10 atoms, 160 k-points): from 12 s (bands at 210 k-points) to 38 s (bands at 320 k-points) on 16 vCPUs (Intel Xeon), summing to 2.4 min.", "BoltzTraP2, band interpolation and Boltzmann transport, 4 runs (10 atoms, 7 bands): from 6 s (40 irreducible k-points) to 8 s (210 irreducible k-points) on 4 vCPUs (AMD EPYC), summing to 28 s.", "Together these used 41 vCPU-minutes."]}}